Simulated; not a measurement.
{"formula": "Tl3YAc2Se6", "space_group": "C2/m", "property": "relaxed structure and formation energy", "method": {"name": "r²SCAN+rVV10", "program": "our DFT code", "known_error": "On compounds with a large volume per atom in our tests, it missed measured formation enthalpies by 0.06 eV per atom and volumes by 1.7% on average."}, "notes": ["A learned potential took the relaxation's first steps, and DFT finished it. No distortion of lower symmetry was looked for, except any that an order of spins or orbitals brings, so the crystal may be unstable against one.", "The values with spin–orbit coupling rest on a further run, with no atom moved. All the others leave it out. In our tests on six compounds, our DFT code and VASP differed by 0.01 eV per atom on average in the coupling's effect on the formation energy.", "The hull is built from a list of measured and predicted phases of these elements, in the same method. Most of those were relaxed by a learned potential and then loosely by DFT, which in a few left the potential's cell as it was.", "In our tests the cohesive energies of 22 transition metals missed by 0.4 eV per atom on average, and a compound carries its elements' errors in proportion.", "Without spin–orbit coupling, which lowers free atoms of Tl, Pb, Bi and Po, the cohesive energy is too high.", "A label such as Tl1 counts that element's sites, in the structure's order.", "The formation energy is relative to hcp Tl, hcp Y (ferromagnetic in r²SCAN+rVV10, unlike the real metal; the moments lower that metal by about 40 meV per Y atom), fcc Ac and trigonal Se.", "Our list of phases has no other structure of this formula, so none was compared.", "Actinium has no stable isotope, so this crystal is radioactive.", "The gap in r²SCAN+rVV10 is typically 20 to 30% too narrow, by our tests."], "values": {"formation_energy_eV_per_atom": -1.618, "energy_above_hull_meV_per_atom": 31, "cohesive_energy_eV_per_atom": 4.56, "band_gap_eV": 1.84, "gap_is_direct": false, "least_direct_gap_eV": 2.07, "density_g_per_cm3": 7.04, "volume_Å3_per_atom": 32.04, "magnetic_order": "none", "formation_energy_with_spin_orbit_eV_per_atom": -1.579, "band_gap_with_spin_orbit_eV": 1.77, "least_direct_gap_with_spin_orbit_eV": 1.93, "dimensions_of_bonding": 3, "is_polar": false, "nearest_neighbours_Å": {"Y–Se": 2.89, "Ac–Se": 3.09, "Tl–Se": 3.28}, "neighbours": {"Tl1": "6 Se (4 at 3.29 and 2 at 3.44 Å) [TlSe₆ octahedron, angles 78 to 102°]", "Tl2": "6 Se (2 at 3.28, 2 at 3.29 and 2 at 3.45 Å) [TlSe₆ octahedron, angles 78 to 99°]", "Y": "6 Se (4 at 2.89 and 2 at 2.92 Å) [YSe₆ octahedron]", "Ac": "6 Se (4 at 3.09 and 2 at 3.11 Å) [AcSe₆ octahedron, angles 82 to 95°]", "Se1": "1 Y at 2.92 Å, 2 Ac at 3.11 Å and 3 Tl (2 at 3.28 and 1 at 3.44 Å)", "Se2": "1 Y at 2.89 Å, 2 Ac at 3.09 Å and 3 Tl (2 at 3.29 and 1 at 3.45 Å)"}, "lowest_mixture_of_other_formulas": [{"formula": "TlAc5Se8", "space_group": "I-4", "share_of_atoms": 0.467, "formation_energy_eV_per_atom": -2.203, "structure_is_by_analogy": true}, {"formula": "TlYSe2", "space_group": "R-3m", "share_of_atoms": 0.333, "formation_energy_eV_per_atom": -1.608, "structure_is_from": "the Materials Project"}, {"formula": "Tl2Se", "space_group": "P3", "share_of_atoms": 0.2, "formation_energy_eV_per_atom": -0.424, "structure_is_by_analogy": true}], "energy_above_that_mixture_meV_per_atom": 31}, "structure": {"cell": {"a": 7.647, "b": 13.214, "c": 8.021, "beta": 108.44}, "sites": [["Tl", "2a", 0, 0, 0], ["Tl", "4g", 0, 0.3316, 0], ["Y", "2d", 0, 0.5, 0.5], ["Ac", "4h", 0, 0.1664, 0.5], ["Se", "4i", 0.2596, 0, 0.7198], ["Se", "8j", 0.2281, 0.3435, 0.7142]], "relaxed_in": "r²SCAN+rVV10", "before_relaxation": {"source": "a calculated one from the Alexandria database", "space_group": "C2/m", "cell": {"a": 7.711, "b": 13.336, "c": 8.14, "beta": 108.35}, "sites": [["Tl", "2a", 0, 0, 0], ["Tl", "4g", 0, 0.3333, 0], ["Y", "2d", 0, 0.5, 0.5], ["Ac", "4h", 0, 0.1667, 0.5], ["Se", "4i", 0.2572, 0, 0.7156], ["Se", "8j", 0.2278, 0.343, 0.7115]]}}, "notes_on_the_results": {"notes": ["Through its 6 Se, each Tl shares edges with 6 Tl, 2 Y and 4 Ac, and corners with 2 Y and 4 Ac. Through its 6 Se, Y shares edges with 6 Tl and 6 Ac, and corners with 6 Tl. Through its 6 Se, Ac shares edges with 6 Tl, 3 Y and 3 Ac, and corners with 6 Tl.", "No moments survive from a start with parallel spins.", "The band gap is indirect, from the zone-boundary point k = (0, 0, 0.5) to a point near k = (0.67, 0, −0.53). The least direct gap lies at the zone-boundary point k = (0, 0, 0.5). Here k is in the reciprocal axes of the conventional cell."]}, "run_times": {"relaxation_and_ground_state": ["The learned potential PET-MAD, first guess at the structure, which DFT may not use (12 atoms): 16 s on 4 vCPUs (Intel Xeon).", "Our DFT code, r²SCAN+rVV10 single point, 2 runs (12 atoms, 3×3×3 k-mesh): 47 s and 96 s (spin-polarised) on 4 vCPUs (Intel Xeon).", "Our DFT code, r²SCAN+rVV10 relaxation, 2 runs (12 atoms): 47 s (96 k-points, 2 steps) and 2.6 min (3×3×3 k-mesh, 10 steps) on 16 vCPUs (Intel Xeon).", "Our DFT code, r²SCAN+rVV10 single point with band energies, 2 runs (12 atoms, 3×3×3 k-mesh): 29 s (bands at 73 k-points) and 31 s (bands at 61 k-points) on 16 vCPUs (Intel Xeon).", "Our DFT code, r²SCAN+rVV10 single point with band energies (12 atoms, 3×3×3 k-mesh, bands at 11 k-points): 87 s on 4 vCPUs (Intel Xeon).", "Our DFT code, r²SCAN+rVV10+SOC single point with band energies (12 atoms, 3×3×3 k-mesh, bands at 11 k-points): 1.7 min on 16 vCPUs (Intel Xeon).", "Together these used 1.9 vCPU-hours."]}}